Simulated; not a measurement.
{"formula": "SrFeRuGe2", "space_group": "I-4m2", "property": "magnetic ground state among collinear orders", "method": {"name": "r²SCAN", "program": "dft", "known_error": "On metals of V to Ni other than oxides and halides in our tests, it told rightly whether a magnet has a net moment or is an antiferromagnet in 82 of 96, made strong magnets' net moments 14% too large on average, and gave moments to 13 of 22 that have no magnetic order. Its competing phases and elements may have used any of our builds. Put on one zero, their energies agreed within 0.13 meV per atom in nine of ten, but about one magnetic run in fifty ended in another state."}, "notes": ["The moments are spins alone, and a site's is that within a sphere whose radius is about 0.4 of its atom's shortest bond.", "Moments that are too large can reverse the polarisation's sign, as they do in iron.", "r²SCAN puts the magnetic metals Cr, Fe and Co too low in energy beside many of their compounds, so one that has been made can seem unstable, most of all where that element is among its competing phases.", "In our tests r²SCAN made most magnetic metals' net moments too large, a few by over half. A weak moment can be several times too large, and even a large one may not be real."], "caution": "Some of these results are doubtful; see the notes after them.", "values": {"magnetic_order": "ferromagnetic", "kind_of_order_is_decided_in_this_method": false, "net_moment_μB_per_formula_unit": 2.37, "magnetisation_T": 0.3, "site_moments_μB": {"Fe": 2.61, "Ru": 0.03, "Ge": -0.05}, "spin_polarisation_at_fermi_level_percent": -16, "list_of_orders": [{"order": "parallel spins", "energy_meV_per_magnetic_atom": 0}, {"order": "spins opposed in 1/4 of the Fe–Fe pairs at 4.06 Å and 3/4 at 6.37 Å", "energy_meV_per_magnetic_atom": 4.9}, {"order": "spins opposed in half of the Fe–Fe pairs at 4.06 Å and half at 6.37 Å", "energy_meV_per_magnetic_atom": 10.9}, {"order": "spins opposed in none of the Fe–Fe pairs at 4.06 Å and all at 6.37 Å", "energy_meV_per_magnetic_atom": 12.8}, {"order": "spins opposed in all of the Fe–Fe pairs at 4.06 Å and half at 6.37 Å", "energy_meV_per_magnetic_atom": 66}]}, "structure": {"cell": {"a": 4.061, "c": 11.367}, "sites": [["Sr", "2a", 0, 0, 0], ["Fe", "2c", 0, 0.5, 0.25], ["Ru", "2d", 0, 0.5, 0.75], ["Ge", "4e", 0, 0, 0.3712]], "relaxed_in": "r²SCAN", "starting_structure": "a calculated one from the Alexandria database"}, "ground_state": {"method": "r²SCAN", "program": "dft", "energy_above_hull_meV_per_atom": 53}, "notes_on_the_results": {"notes": ["By their coarse meshes of k-points, the list's energies can be several meV off.", "The polarisation is averaged over about 0.1 eV, and is negative since it favours the minority spin.", "The magnetic order is undecided, since the lowest states are too close to rank with confidence. One of them has opposed spins and no net moment, and the values are for another.", "This is the lowest state found from six collinear starts. The list's distances and energies, per Fe, are from rougher runs with fewer k-points, on the structure relaxed from parallel spins. With the two compared states relaxed and with the full k-points, the best other state lies 1.0 meV per Fe higher. The list leaves out the state without moments, which lies at +936.", "By our own fit to the orders' energies, the couplings compete. So a non-collinear order, which this search leaves out, may be lower."]}}